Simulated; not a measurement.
{"formula": "La2NiO4", "space_group": "P4_2/ncm", "property": "lattice thermal conductivity", "of": {"temperature_K": 600}, "method": {"name": "the phonons' Boltzmann equation with three-phonon, four-phonon and isotope scattering but none by spins, and wave-like tunnelling between branches, on forces from r²SCAN+U", "program": "The DFT code, phono3py 4.13 and FourPhonon 1.3, with our own scripts for the force constants", "known_error": "In our tests near 300 K, some in PBEsol, crystals that were too anharmonic for this method or had imaginary modes came out at 0.3 to 4 times the measured value."}, "notes": ["Wavevectors q are in the reciprocal axes of the conventional cell.", "The remaining notes are on the crystal's structure and ground state.", "In our tests on oxides of divalent Mn or Ni, the gap in r²SCAN with a U was mostly too narrow, by up to 1.8 eV.", "r²SCAN+U can choose the wrong magnetic order, or give one to a crystal that really has none."], "caution": "Some of these results are doubtful; see the notes after them.", "structure": {"origin_choice": 2, "cell": {"a": 5.549, "c": 12.434}, "sites": [["La", "8i", 0.0104, 0.0104, 0.1366], ["Ni", "4c", 0, 0, 0.5], ["O", "4a", 0.75, 0.25, 0], ["O", "4e", 0.25, 0.25, 0.4802], ["O", "8i", 0.0393, 0.0393, 0.6779]], "relaxed_in": "r²SCAN+U (U = 2.4 eV on Ni)", "starting_structure": "a measured one from the Crystallography Open Database"}, "values": {"conductivity_W_per_m_K": null}, "ground_state": {"method": "r²SCAN+U", "program": "dft", "energy_above_hull_meV_per_atom": 10, "magnetic_order": "antiferromagnetic"}, "notes_on_the_results": {"notes": ["The conductivity isn't settled, since at 600 K the calculated widths of its phonons are on average 11.2% of their frequencies, and we trust this perturbation theory only up to 8%. The fitted force constants give no imaginary phonon.", "The solution itself came to 1.76 W/(m K), as a mean over directions. That and the figures below may be far off, and count as no values. In our tests, crystals that were too anharmonic mostly came out at 0.4 to 0.9 times their measured conductivities, but CuI at 4 times. The force constants were fitted to the forces in 50 randomly displaced supercells, with Born charges found by perturbation theory with PBEsol+U, on the crystal as relaxed in that.", "By direction, the solution came to 1.71 W/(m K) in the plane of a and b, and 1.86 along c.", "The forces are those of the antiferromagnetic state that was calculated, at 0 K. Its spins then have less symmetry than the crystal, so the fit averages the force constants over their domains, and misses the harmonic forces by 0.3%. Heat that the spins carry is left out, and so is their scattering of phonons. That scattering would lower the lattice's part, above all where the spins are disordered. In our test at 300 K, MnF₂, MnO and MnTe, and NiO and Fe₂O₃ with a U, came out at 0.7 to 1.4 times their measured conductivities, but Cr₂O₃ at 3.4 times.", "The heat capacity is 2.89 MJ/(m³ K). In displacements as large as classical thermal motion's, the cubic forces are 20% of the harmonic ones. The strongest bonds set that figure, which says little of a loosely held atom. Over all the modes, most of which carry little heat, the phonons' widths are on average 11.2% of their frequencies. Four-phonon collisions make 19% of the scattering of those that carry the heat.", "Half of the heat is carried by phonons below 62 cm⁻¹, and nine tenths below 493, in a spectrum that reaches 684. Half is carried by free paths of over 5.1 nm, in modes that hold 0.79% of the heat capacity. Half is carried by phonons that are faster than 2.9 km/s, and half by those that live longer than 1.7 ps. These medians follow whichever modes still carry the heat, so more scattering can raise them.", "By frequency, in steps of 100 cm⁻¹ from zero, the shares of the heat are 68, 9, 8, 4, 1 and 6%, with 4% above 600. By branch, counted from the lowest at each wavevector, the first 6 carry 18, 22, 11, 4, 10 and 1%, and the other 78 together 35%.", "These are the 8 modes with the largest shares of the heat on this mesh of 243 wavevectors, each with its number of equivalent wavevectors, its frequency, speed and lifetime, and their joint share: branch 1 at q = (1/9, 0, 0), ×4, 21 cm⁻¹, 3.1 km/s, 22 ps, 6.0%; branch 2 at q = (1/9, 0, 0), ×4, 25 cm⁻¹, 3.7 km/s, 14 ps, 5.6%; branch 2 at q = (1/9, 0, 1/3), ×8, 37 cm⁻¹, 3.3 km/s, 6.7 ps, 4.6%; branch 5 at q = (1/9, 0, 1/3), ×8, 65 cm⁻¹, 5.5 km/s, 1.9 ps, 3.6%; branch 2 at q = (1/9, 1/9, 0), ×4, 30 cm⁻¹, 3.1 km/s, 12 ps, 3.1%; branch 5 at q = (1/9, 1/9, 1/3), ×8, 74 cm⁻¹, 5.1 km/s, 1.7 ps, 2.4%; branch 1 at q = (0, 0, 1/3), ×2, 28 cm⁻¹, 3.0 km/s, 12 ps, 2.4%; branch 2 at q = (0, 0, 1/3), ×2, 28 cm⁻¹, 3.0 km/s, 12 ps, 2.4%. The modes nearest Γ also stand for the longer waves that the mesh misses, so their shares, and those of the lowest frequencies, depend on the mesh. The four-phonon rates are sampled at random, so the lifetime and share of a mode that is scattered mostly that way can be far off.", "It would be 14% higher without four-phonon scattering, the same with one isotope of each element, and the same by relaxation times, which treat every collision as resisting the flow. Tunnelling between modes gives 44% of it, or 0.77 W/(m K), which is left out of the shares of the heat above. Tunnelling isn't calculated again for any figure in grains, with one isotope or without four-phonon scattering. Our own correction for the longest sound waves, which phono3py's mesh samples poorly, gives 8% of the conductivity. In grains of 100 nm, whose walls scatter every phonon, it is 1.64 W/(m K), or 93% as much.", "At 600 K its phonons are strongly damped. Heat then also shifts their frequencies, which is left out, and can change the value by a third or more.", "A separate calculation of its harmonic spectrum, by frozen waves, found no imaginary mode at its own wavevectors."]}, "run_times": {"this_property": ["Drawing of randomly displaced supercells: 2 s on 4 vCPUs (AMD EPYC).", "r²SCAN+U single point, 54 runs (spin-polarised): from 14 s (84 atoms, 2 k-points) to 2.5 min (140 atoms, 2×2×2 k-mesh) on 16 vCPUs, summing to 40 min.", "PBEsol+U single point (28 atoms, 32 k-points, spin-polarised): 29 s on 4 vCPUs (AMD EPYC).", "PBEsol+U single point (28 atoms, 100 k-points, spin-polarised): 25 s on 16 vCPUs (AMD EPYC).", "PBEsol+U relaxation (28 atoms, 32 k-points, spin-polarised, 7 steps): 22 s on 16 vCPUs (AMD EPYC).", "PBEsol+U single point with band energies, 2 runs (28 atoms, 100 k-points, spin-polarised): 27 s (bands at 15 k-points) and 40 s (bands at 51 k-points) on 16 vCPUs.", "PBEsol+U DFPT permittivity and Born charges with their ground state (28 atoms, 32 k-points, 128-point k-mesh for the field's response in a reduced basis, spin-polarised): 7.1 min on 16 vCPUs (AMD EPYC).", "phono3py and FourPhonon, phonon Boltzmann transport with three-phonon scattering and randomly sampled four-phonon processes, after a fit of force constants to given forces (28 atoms, 243 three-phonon q-points): 5.1 min on 16 vCPUs (AMD EPYC).", "Together these used 15 vCPU-hours."]}}